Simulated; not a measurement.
{"formula": "Ni2CrSe3", "space_group": "P2_1/m", "property": "altermagnetism and spin splitting", "method": {"name": "r²SCAN+rVV10", "program": "dft", "known_error": "Its classing of a given order agreed with a second analysis for all 137 antiferromagnets in our tests, so it is as sure as the calculated order and structure."}, "notes": ["The remaining notes are on the crystal's structure and ground state.", "Without a U, r²SCAN+rVV10 can turn an insulating sulfide or selenide with moments into a metal, as r²SCAN did GaV₄S₈ in our tests, though most such metals had no gap in HSE06 either.", "r²SCAN+rVV10 can give a metal moments that are too large, or that the real one lacks, and can choose the wrong order."], "structure": {"cell": {"a": 6.792, "b": 3.53, "c": 9.501, "beta": 102.56}, "sites": [["Ni", "2e", 0.0556, 0.25, 0.4235], ["Ni", "2e", 0.5893, 0.25, 0.0846], ["Cr", "2e", 0.2267, 0.25, 0.7069], ["Se", "2e", 0.5771, 0.25, 0.8317], ["Se", "2e", 0.7215, 0.25, 0.4877], ["Se", "2e", 0.9406, 0.25, 0.1759]], "relaxed_in": "r²SCAN+rVV10", "starting_structure": "a calculated one from the Alexandria database"}, "values": {"is_altermagnet": false, "largest_spin_moment_within_a_sphere_μB": 2.63}, "ground_state": {"method": "r²SCAN+rVV10", "program": "dft", "energy_above_hull_meV_per_atom": 100, "magnetic_order": "antiferromagnetic"}, "notes_on_the_results": {"notes": ["In the calculated order, spins are parallel out to 2.51 Å, and opposed in all of the Cr–Ni1 pairs at 2.70 Å and in all of the Cr–Ni2 pairs at 2.74 Å. An element's sites are numbered as they come in the structure. The real crystal's pattern can be another.", "It isn't an altermagnet, since a translation takes one spin's atoms to the other's, which makes the two spins' bands the same at every k-point. None of the orders that were searched is one."]}}